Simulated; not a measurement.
{"formula": "SmAg2Ge2", "space_group": "I4/mmm", "property": "orbital make-up of the electronic states", "method": {"name": "r²SCAN, with Löwdin's projections of the states", "program": "our DFT code", "known_error": "In our tests on 61 crystals, our DFT code and VASP agreed within 0.05 eV on a centre and 1 point on a share nine times in ten, but another choice of orbitals often changes a share by 10 to 60% of itself, and typically moves a centre by 0.1 eV, or by 0.3 for an early metal's d and 0.7 for a metal's p."}, "notes": ["Our DFT code projects the states on free atoms' orbitals, made orthogonal by Löwdin's method, and our own script averages over energy, so counts and shares are approximate.", "A shell's centre is the mean energy of the middle 80% of its filled states, over all its element's atoms, and its marks are the means around their 10% and 90% points. Its count includes its share of the bonds, so a formally empty shell has one too.", "Energies are from the Fermi level, and states are counted down to −12 eV, or −17 for Sm 5d, Ge 4s and Ge 4p. A shell may have gaps between its marks, so its centre is a mean and needn't be a level. Weight in a distant band can pull a mark far out, and the centre too.", "Densities of states are of both spins, and are converged to about 5%, except beside narrow peaks and in dips. Those at the Fermi level are averaged over about 0.1 eV, so beside a steep edge they take in its tail.", "The rest of the states lies in shells that aren't named, such as most elements' outer s, or in no orbital, as between the atoms. Most metals' empty p shells aren't projected on, so their neighbours' counts and shares take in part of that weight.", "The d shell of Sm is wide enough to take in part of the neighbours' states, so its weight in the filled states and at the Fermi level can be too high.", "The remaining notes are on the crystal's structure and ground state.", "Sm is calculated as trivalent, with its 4f electrons held in the core, so their moment and levels are left out. Its PAW file is pslibrary's, regenerated with an added f projector that was set by agreement with VASP."], "values": {"filled_shells": {"Sm 5d": {"electrons_per_atom": 2.2, "centre_eV": -2.59, "lower_mark_eV": -7.9, "upper_mark_eV": -0.5}, "Ag 4d": {"electrons_per_atom": 9.8, "centre_eV": -5.5, "lower_mark_eV": -6.4, "upper_mark_eV": -4.1}, "Ge 4s": {"electrons_per_atom": 1.4, "centre_eV": -9.25, "lower_mark_eV": -11.0, "upper_mark_eV": -3.3}, "Ge 4p": {"electrons_per_atom": 3.2, "centre_eV": -3.37, "lower_mark_eV": -6.9, "upper_mark_eV": -1.0}}, "states_at_the_fermi_level_per_eV_per_atom": 0.2, "mean_states_per_eV_per_atom_in_ranges_from_the_fermi_level": {"−1.5 to 0 eV": 0.33, "−0.3 to 0 eV": 0.23, "0 to 0.3 eV": 0.19, "0 to 1.5 eV": 0.32}, "shares_at_the_fermi_level_percent": {"Ge 4p": 40, "Sm 5d": 39, "Ag 4d": 9, "Ge 4s": 4, "the rest": 8}, "states_at_the_fermi_level_per_eV_per_atom_of_its_element": {"Sm 5d": 0.39, "Ag 4d": 0.042, "Ge 4s": 0.02, "Ge 4p": 0.2}}, "structure": {"cell": {"a": 4.243, "c": 11.085}, "sites": [["Sm", "2a", 0, 0, 0], ["Ag", "4d", 0, 0.5, 0.25], ["Ge", "4e", 0, 0, 0.3911]], "relaxed_in": "r²SCAN", "starting_structure": "a calculated one from the Materials Project"}, "ground_state": {"method": "r²SCAN", "program": "our DFT code", "energy_above_hull_meV_per_atom": 0, "magnetic_order_without_4f_moments": "none"}, "notes_on_the_results": {"notes": ["Within 1.5 eV of the Fermi level the density of states, per eV and atom and averaged over about 0.1 eV, is highest (0.64) at the lower end of that range. Within 1.5 eV of the Fermi level it is lowest (0.19) at +0.25 eV."]}, "run_times": {"this_property": ["Our DFT code, r²SCAN single point with density of states (5 atoms, 9×9×9 k-mesh, 17×17×17 k-mesh for the density of states): 35 s on 4 vCPUs (AMD EPYC)."]}}